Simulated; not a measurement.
{"formula": "MgSc2HfO6", "space_group": "R3", "property": "infrared spectrum", "method": {"name": "r²SCAN, from the harmonic vibrations at Γ and the Born charges", "program": "dft", "known_error": "In our tests of r²SCAN on 200 measured infrared and Raman lines of 41 crystals, half of the frequencies were within 1.6% and nine in ten within 7%, soft ones worst, but no intensity was compared with a measurement."}, "notes": ["By symmetry, the optical modes are 9A + 9E, seen in both Raman and infrared spectra.", "Only a few kinds of bond are examined in naming a mode's motion, so it may also stretch others.", "The lines are at their harmonic, transverse frequencies. Stability away from Γ wasn't calculated. Intensities are areas, averaged over directions and for a mole of the formula as it's written. A relative one has the largest as 100. Brackets give the direction of the field that is absorbed. Only the main shares of the kinetic energy are given.", "The values leave out spin–orbit coupling.", "The remaining notes are on the crystal's structure and ground state.", "The gap in r²SCAN is typically 20 to 30% too narrow, by our tests."], "caution": "Some of these results are doubtful; see the notes after them.", "structure": {"cell": {"a": 5.311, "c": 14.216}, "sites": [["Mg", "3a", 0, 0, 0], ["Sc", "3a", 0, 0, 0.2129], ["Sc", "3a", 0, 0, 0.7102], ["Hf", "3a", 0, 0, 0.5005], ["O", "9b", 0.0061, 0.3057, 0.1057], ["O", "9b", 0.0371, 0.6669, 0.2709]], "relaxed_in": "r²SCAN", "starting_structure": "a calculated one from the Alexandria database"}, "values": {"infrared_active_lines": 18, "strongest_line_cm-1": 422, "its_intensity_km_per_mol": 2124, "total_intensity_km_per_mol": 10144, "highest_polar_longitudinal_frequency_cm-1": 726, "lines": [{"frequency_cm-1": 176, "symmetry": "A (∥ c)", "relative_intensity": 0, "raman_active": true, "kinetic_energy": "Sc 43%, Hf 37%"}, {"frequency_cm-1": 207, "symmetry": "E (⊥ c)", "relative_intensity": 4, "raman_active": true, "kinetic_energy": "Hf 43%, Sc 33%, O 17%"}, {"frequency_cm-1": 266, "symmetry": "E (⊥ c)", "relative_intensity": 9, "raman_active": true, "kinetic_energy": "O 72%, Sc 18%"}, {"frequency_cm-1": 272, "symmetry": "A (∥ c)", "relative_intensity": 9, "raman_active": true, "kinetic_energy": "Mg 52%, Sc 26%"}, {"frequency_cm-1": 289, "symmetry": "A (∥ c)", "relative_intensity": 77, "raman_active": true, "kinetic_energy": "O 59%, Sc 41%", "motion": "stretches Sc–O"}, {"frequency_cm-1": 300, "symmetry": "E (⊥ c)", "relative_intensity": 42, "raman_active": true, "kinetic_energy": "Sc 51%, O 30%, Mg 16%"}, {"frequency_cm-1": 326, "symmetry": "E (⊥ c)", "relative_intensity": 99, "raman_active": true, "kinetic_energy": "O 64%, Sc 30%", "motion": "stretches Sc–O"}, {"frequency_cm-1": 338, "symmetry": "E (⊥ c)", "relative_intensity": 36, "raman_active": true, "kinetic_energy": "Mg 51%, O 31%, Sc 16%"}, {"frequency_cm-1": 355, "symmetry": "A (∥ c)", "relative_intensity": 0, "raman_active": true, "kinetic_energy": "O 45%, Sc 32%, Mg 17%"}, {"frequency_cm-1": 382, "symmetry": "A (∥ c)", "relative_intensity": 5, "raman_active": true, "kinetic_energy": "O 61%, Sc 26%", "motion": "stretches Sc–O"}, {"frequency_cm-1": 422, "symmetry": "E (⊥ c)", "relative_intensity": 100, "raman_active": true, "kinetic_energy": "O 84%", "motion": "stretches Sc–O"}, {"frequency_cm-1": 439, "symmetry": "A (∥ c)", "relative_intensity": 47, "raman_active": true, "kinetic_energy": "O 94%", "motion": "stretches Sc–O"}, {"frequency_cm-1": 442, "symmetry": "E (⊥ c)", "relative_intensity": 12, "raman_active": true, "kinetic_energy": "O 84%"}, {"frequency_cm-1": 498, "symmetry": "A (∥ c)", "relative_intensity": 3, "raman_active": true, "kinetic_energy": "O 95%", "motion": "stretches Hf–O"}, {"frequency_cm-1": 507, "symmetry": "E (⊥ c)", "relative_intensity": 19, "raman_active": true, "kinetic_energy": "O 95%", "motion": "stretches Sc–O"}, {"frequency_cm-1": 566, "symmetry": "E (⊥ c)", "relative_intensity": 12, "raman_active": true, "kinetic_energy": "O 98%", "motion": "stretches Hf–O and Sc–O"}, {"frequency_cm-1": 615, "symmetry": "A (∥ c)", "relative_intensity": 0, "raman_active": true, "kinetic_energy": "O 99%", "motion": "stretches Sc–O"}, {"frequency_cm-1": 676, "symmetry": "A (∥ c)", "relative_intensity": 1, "raman_active": true, "kinetic_energy": "O 100%", "motion": "stretches Hf–O"}]}, "ground_state": {"method": "r²SCAN", "program": "dft", "energy_above_hull_meV_per_atom": 49, "magnetic_order": "none"}, "notes_on_the_results": {"notes": ["The second strongest line, at 326 cm⁻¹, is 99% as strong as the strongest, so a small error could make them change places.", "The Born charges, as means over directions and each element's atoms, are 2.24 for Mg, 3.88 for Sc, 4.78 for Hf and −2.46 for O. A line's dipole needn't follow from the mean Born charges, since their principal values run from −3.44 to −1.50 for O."]}, "run_times": {"this_property": ["r²SCAN DFPT Γ-point phonons, permittivity and Born charges with their ground state (10 atoms, 98 k-points, further k-points of its own for the field's response): 21 s on 16 vCPUs (Intel Xeon)."]}}